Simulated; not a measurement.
{"what": "Modifying a surface, as before an etch: added HCl, on a rearranged form of hydroxylated β-Ga₂O₃(010), with terminal OH and bridging OH", "coverage": "2 HCl molecules in the cell, which is 1.5 per nm², or 1 for each (1×1) cell of the unreconstructed face", "series": "The coverage changes, through 1, 2, 4, 6 and 8 in the cell.", "method": "Plane-wave PAW DFT in our DFT code, with a smooth cutoff centred on 570 eV, a Γ-centred 2×2 mesh, a dipole correction, and Gaussian smearing of 0.02 eV, extrapolated to zero. Slabs and gases were relaxed in r²SCAN+rVV10. RPBE, rev-vdW-DF2 and HSE06 are single points on the r²SCAN+rVV10 structures and lattice, and of those only rev-vdW-DF2 has dispersion. The cell keeps the untreated lattice, so a modified layer can be strained. Energies have no zero-point, thermal or spin–orbit terms, and none is a barrier. Each slab's energy had a search for lower electronic states, spin-polarised ones included (a lighter one in HSE06). Each gas is the lowest of a few shapes, in each functional's own lowest spin, which needn't be the measured ground state.", "starting_surface": "Ga₄₈H₃₂O₈₈, over 137.4 Å². The slab was cut from the bulk crystal, with 6 planes, of which the lowest 2 are held. Water was split on it, at places that were sought with the learned potential PET-MAD and ranked in r²SCAN+rVV10. Its back has the same ending, which is held too. All that, and any count in its name, describes the surface as it was first made. A further search with nothing added, on learned potentials and then in DFT, found a rearranged form, which is the start here. Its energy against the first, in eV a cell, is -0.88 in r²SCAN+rVV10, +0.19 in RPBE and -0.45 in rev-vdW-DF2. Back bonds broken: 10 Ga–O. New ones: 11 Ga–O. It has 6 fewer OH and 3 more H₂O. Atoms other than H, N, O, S and halogens that lie over 1.2 Å from the first places that they best match: 7 Ga (up to 1.9 Å). A real surface needn't have this form.", "search": "Basin hopping with short anneals, on the learned potentials PET-MAD-XS and PET-MAD-S (1.6), which have no spin, tried 3,969 structures, with the added atoms on the surface, in its bonds and beneath it. The lowest from a search that began on the surface as it was first made was a start and a candidate too. The lowest structures with other added elements were also tried here, first on a learned potential. The structure shown was missed by this coverage's own search, and made from the lowest with another element in the added one's place. The surface's own atoms could move, but none was added or lost. A structure didn't count if a molecule had come off (but for a hydride that hydrogen bonds hold), if two like added atoms had bonded, if one lay among the held atoms, or if it stood over 6 Å above the starting top. DFT calculated 18 of them and relaxed 13, with PET-MAD-S choosing the optimiser's steps. The lowest in this cell needn't be the real surface's form, nor one that it can reach.", "known_errors": "This surface's values haven't been checked against measurements. On elemental metals, r²SCAN+rVV10 overbound 14 measured adatoms by a mean 12% of their bonds (0.41 eV), and RPBE erred by 5%. Against nine measured enthalpies of reactions among main-group gases, the bare electronic energies were off by a mean 2% (0.16 eV) in r²SCAN+rVV10, 8% in RPBE, 5% in rev-vdW-DF2 and 2% in HSE06. Against four of tungsten's fluorides, which also lack spin–orbit coupling, r²SCAN+rVV10 overbound by a mean 7% (0.9 eV). Removal energies haven't been checked against measurements, and aren't etch rates. They can jump by several eV between coverages, with how well the hole heals. Of about 1,600 whose remaining atoms another calculation also reached, a fifth were over 10% lower with the rest in its lowest known form. RPBE's removal energies can be far below the others'. In one test each on Si, TiN and HfO₂, relaxing the slabs in RPBE at its own volume raised them by 1, 5 and 19% (up to 0.65 eV), which closed under a fifth of that difference. A second search, twice as hard and from another seed, ended over 0.05 eV a cell above or below the first in 3 of 78 plain overlayers, and in 33 of 76 rebuilt layers. Those 33 differed by a median 3% of the mean reaction energy (0.04 eV), and four by over 10%. On the same structures and one k-point, VASP differed from our DFT code by a mean 0.7% in both 173 reaction energies (0.01 eV) and 100 removal energies (0.03 eV).", "lowest_structure_in_r²SCAN+rVV10": "The added atoms lie on the surface, and break none of its back bonds. Still whole: 0 of the 2 HCl. Formed, and still on the surface: 1 H₂O.", "reaction_energies_eV (negative is downhill)": [{"reaction": "HCl(g) → HCl(surface, split or whole)", "mean_from_the_starting_surface": {"r²SCAN+rVV10": -1.4, "RPBE": -0.72, "rev-vdW-DF2": -1.22, "HSE06": -1.1}, "methods_on_its_sign": "they agree", "mean_from_1_to_2_in_the_cell": {"r²SCAN+rVV10": -1.37, "RPBE": -0.82, "rev-vdW-DF2": -1.22, "HSE06": -1.13}}], "taking_off_an_atom": {"about": "The energy to take one atom of the surface into the gas, alone or with ligands from within 5 Å. PET-MAD-S ranked up to 12 unlike atoms that have enough within that reach, mostly with only their own and the nearest others, and DFT relaxed what the easiest of those left behind. That had no further search, so each value is an upper bound on its reaction's energy in this cell. A lone atom was taken from a modified site. Bonds and moves are net changes, since a like atom can drop into the hole. Only these products were tried.", "from_this_surface": [{"leaves_as": "H₂O(g)", "its_unpaired_electrons_in_r²SCAN+rVV10": 0, "energy_eV": {"r²SCAN+rVV10": 0.99, "RPBE": 0.45, "rev-vdW-DF2": 0.92, "HSE06": 0.73}, "methods_on_the_sign": "they agree", "its_ligands": "It had 2 of its 2 ligands already.", "atoms_tried": 12, "largest_move_of_the_rest_Å": 0.2}]}, "the_modified_layer": {"about": "All in r²SCAN+rVV10, as means over each group. For the surface's own atoms, two numbers are the values before and after the modification. Bonds are judged by distance. A back bond joins two of the starting surface's atoms, other than H and terminal groups, and counts as broken once it's 25% longer or another atom has gone into it. ICOHP (more negative for a stronger covalent bond, and not a bond energy) and the bond order ICOBI come from our DFT code's own, still provisional projection, and compare only between bonds of the same elements. Bader's charges are left out where their basins are in doubt. Löwdin's depend on the projection, and show only trends.", "added_atoms": [{"atoms": "2 Cl, bonded to 1 Ga", "height_over_those_Å": 1.9, "Bader_charge_e": -0.67, "Löwdin_charge_e": -0.35, "Cl–Ga": {"length_Å": 2.324, "range_Å": [2.23, 2.42], "ICOHP_eV": -5.15, "ICOBI": 0.62}}, {"atoms": "2 H, bonded to 1 O", "height_over_those_Å": -0.06, "Bader_charge_e": 0.62, "Löwdin_charge_e": 0.38, "H–O": {"length_Å": 0.989, "ICOHP_eV": -9.09, "ICOBI": 0.72}}], "lowest_and_highest_added_atom_over_the_starting_top_Å": [-1.41, -0.21], "mean_distance_to_the_nearest_like_added_atom_Å": {"H": 6.6, "Cl": 4.97}, "the_surface's_atoms": [{"atoms": "2 Ga, bonded to 1 Cl of the added atoms", "rise_Å": 0.13, "Bader_charge_e": [1.97, 1.94], "change_of_Löwdin_charge_e": -0.12, "back_bonds_an_atom": {"before": 3.5, "kept": 3.5}, "kept_back_bonds": {"to": "O", "length_Å": [1.879, 1.911], "ICOHP_eV": [-5.66, -5.29], "ICOBI": [0.584, 0.538]}}, {"atoms": "2 O, bonded to 1 H of the added atoms", "rise_Å": 0.52, "Bader_charge_e": [-1.3, -1.26], "change_of_Löwdin_charge_e": 0.08, "back_bonds_an_atom": {"before": 1.5, "kept": 1.5}, "kept_back_bonds": {"to": "Ga", "length_Å": [1.905, 2.079], "ICOHP_eV": [-5.47, -3.54], "ICOBI": [0.55, 0.359]}}], "broken_back_bonds_in_the_cell": 0, "held_by_hydrogen_bonds_alone": {"H₂O": 1}}, "levels_eV": {"about": "The edges are the highest filled and lowest empty levels on the mesh, from the vacuum over the top face. The whole slab's are often states of its untreated back, so the upper half's take only levels with a third or more of their weight above about the starting slab's middle, and can jump by 1 eV or more as a level crosses that share. They are a thin slab's, which may be surface states, and aren't the bulk's ionisation energy or electron affinity.", "edges": {"r²SCAN+rVV10": {"before": {"whole_slab": [-6.31, -2.84], "upper_half": [-6.39, -2.84]}, "after": {"whole_slab": [-6.92, -3.39], "upper_half": [-6.95, -3.39]}}, "HSE06": {"before": {"whole_slab": [-7.13, -2.46], "upper_half": [-7.17, -2.46]}, "after": {"whole_slab": [-7.77, -3.03], "upper_half": [-7.79, -3.03]}}}, "rise_of_the_vacuum_level_over_the_held_atoms'_potential": {"r²SCAN+rVV10": 0.63, "RPBE": 0.63, "rev-vdW-DF2": 0.59, "HSE06": 0.66}}, "other_structures": {"others_that_r²SCAN+rVV10_relaxed_to_within_0.01_to_0.2_eV_a_cell": 0, "some_with_other_sites_or_bonds (which needn't be the next lowest)": [{"r²SCAN+rVV10_energy_above_this_one_eV_a_cell": 0.22, "added_atoms": "2 H bonded to 1 O; 1 Cl bonded to 1 Ga; 1 Cl held by hydrogen bonds alone. Broken bonds of the surface's own: 0."}, {"r²SCAN+rVV10_energy_above_this_one_eV_a_cell": 0.22, "added_atoms": "2 H bonded to 1 O; 1 Cl bonded to 1 Ga; 1 Cl held by hydrogen bonds alone. Broken bonds of the surface's own: 1. New ones: 1."}]}, "structure": {"about": "Relaxed in r²SCAN+rVV10, in Cartesian Å, and without its 104 deepest atoms.", "cell": [[11.595, 0.0, 0.0], [-2.913, 11.854, 0.0], [0.0, 0.0, 31.0]], "added": ["Cl 1.37 8.07 13.56", "Cl 10.06 4.04 13.51", "H 1.02 2.54 12.98", "H 2.39 9.42 12.36"], "others": ["H 0.81 3.16 14.37", "O 1.48 2.74 13.82", "H 1.42 11.12 13.59", "H 1.50 0.62 13.57", "H 7.20 11.17 13.56", "H 7.24 0.72 13.54", "H 4.04 7.38 13.41", "H 2.88 3.58 13.40", "O 4.87 7.68 13.02", "O 3.69 4.00 13.01", "O 4.29 11.77 13.00", "O -1.49 11.69 13.00", "O 10.13 0.09 12.99", "O -1.65 8.01 12.98", "O 4.32 0.01 12.97", "H -2.16 8.83 12.85", "H 9.31 7.28 12.69", "H 3.37 4.86 12.53", "H -0.30 5.56 12.46", "H 2.20 6.44 12.36", "H 5.44 6.44 12.29", "H 6.97 5.92 11.99", "H 8.91 5.40 11.91", "O 5.99 5.68 11.86", "O 8.46 6.25 11.81", "O 2.88 6.04 11.80", "Ga 5.77 0.09 11.73", "Ga 11.58 0.02 11.72", "Ga 5.75 11.85 11.70", "Ga -0.06 11.73 11.70", "O 0.00 6.04 11.66", "Ga -0.13 8.00 11.66", "O 2.93 9.80 11.63", "Ga 4.60 8.80 11.62", "Ga 10.03 2.87 11.61", "O 0.04 1.95 11.58", "O 5.78 1.99 11.57", "Ga 4.19 2.88 11.54", "O 8.54 1.88 11.54", "O 8.65 9.91 11.52", "O 5.93 9.99 11.52", "O 2.77 1.78 11.48", "O 0.12 9.86 11.43", "H -2.10 9.68 11.09", "O 7.19 0.03 10.30", "O 1.46 11.78 10.28", "O 7.22 11.83 10.28", "O 1.43 0.00 10.27", "Ga 7.16 2.11 10.20", "O 10.09 4.04 10.18", "Ga 1.39 2.05 10.17", "Ga 2.82 6.85 10.16", "O 1.28 7.89 10.15", "Ga 7.26 9.81 10.14", "Ga 0.08 4.96 10.12", "O -1.34 7.90 10.12", "Ga 8.65 7.02 10.11", "O 4.29 4.04 10.11", "Ga 5.87 4.97 10.11", "Ga 1.47 9.83 10.07", "O 4.36 7.86 10.06", "O 1.58 3.93 10.04", "O 7.38 3.98 10.03", "O 7.08 7.93 10.00"]}, "run_times": ["r²SCAN+rVV10 relaxation of the starting surface in our DFT code, with other functionals' single points, 2 runs (168 atoms): 1,103 to 1,606 s each on 16 vCPUs (AMD EPYC, Intel Xeon Platinum 8488C).", "r²SCAN+rVV10 relaxations of a gas in our DFT code, with other functionals' single points, 2 runs (2 to 3 atoms): 291 to 800 s each on 8 vCPUs (AMD EPYC).", "relaxations with the treatment undone, on the learned potential PET-MAD-S (1.6): 54 s on 16 vCPUs (AMD EPYC 9755).", "HSE06 single points in our DFT code, from r²SCAN+rVV10's states, 2 runs (168 to 172 atoms): 64 to 94 s each on one H100.", "basin hopping on the learned potentials PET-MAD-XS and PET-MAD-S (1.6), 2 runs (172 atoms): 2,347 to 2,706 s each on 16 vCPUs (Intel Xeon).", "r²SCAN+rVV10 relaxations of a coverage's candidates in our DFT code, with other functionals' single points, 2 runs (172 atoms): 1,681 to 5,017 s each on 16 vCPUs (AMD EPYC 9755).", "relaxations with a learned potential, and not DFT, 2 runs (172 atoms): 2 s each on one shared H100.", "r²SCAN+rVV10 relaxations of the surfaces that products leave behind, in our DFT code, with other functionals' single points (169 atoms): 1,511 s on 16 vCPUs (AMD EPYC 9755)."]}